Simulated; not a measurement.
{"formula": "Zn2Ti3O8", "space_group": "P4_332", "property": "surface energy and band edges", "of": {"face": "(2 1 0)", "termination": "O, with Zn at 0.35 Å and TiO3 at 0.67 Å beneath it as cut"}, "method": {"name": "r²SCAN on a slab, with HSE06 for the band edges that are marked so", "program": "dft", "known_error": "In our tests on ten faces, ionisation energies were on average 0.4 eV off in HSE06 and 0.8 in r²SCAN, and up to 1.1 and 1.7 too low (MgO), and seven faces' affinities 0.3 and 0.4 eV off on average, and up to 0.9 and 1.2; the surface energy is untested."}, "notes": ["The band edges are the crystal's own, and leave out the face's states in the gap.", "The cut isn't flat, but goes round some atoms.", "The cut breaks 7.7 Ti–O (1.86 to 2.06 Å) and 6.4 Zn–O (1.95 to 1.96 Å) bonds per nm², for the two new faces together.", "The slab is bare and stoichiometric. A learned potential (PET-OMat) chose its cut and starting positions, from which r²SCAN relaxed it, with its middle held. A reconstruction may have been missed.", "The remaining notes are on the crystal's structure and ground state.", "In a wide-gap oxide of Ti, V, Nb, Ta, Mo or W, the gap in r²SCAN is typically 0 to 15% below the measured edge of absorption, by our tests."], "caution": "Some of these results are doubtful; see the notes after them.", "values": {"surface_energy_J_per_m2": 1.23, "ionisation_energy_eV": 7.62, "electron_affinity_eV": 4.49, "ionisation_energy_hse06_eV": 8.43, "electron_affinity_hse06_eV": 4.01, "gap_at_face_eV": 2.57, "filled_surface_states_above_valence_top_eV": 0.56, "tensile_surface_stress_averaged_over_directions_N_per_m": -0.1, "outer_atoms_move_out_from_slab_middle_A": {"O": -0.05}}, "structure": {"cell": {"a": 8.375}, "sites": [["Zn", "8c", 0.2565, 0.2565, 0.2565], ["Ti", "12d", 0.125, 0.3628, 0.8872], ["O", "8c", 0.3916, 0.3916, 0.3916], ["O", "24e", 0.1071, 0.1397, 0.3911]], "relaxed_in": "r²SCAN", "starting_structure": "a calculated one from the Open Quantum Materials Database", "slab": {"atoms": 260, "thickness_A": 18.7, "surface_cell": {"a": 8.38, "b": 18.73, "gamma": 90.0}}}, "ground_state": {"method": "r²SCAN", "program": "dft", "energy_above_hull_meV_per_atom": 0, "magnetic_order": "none"}, "notes_on_the_results": {"notes": ["Relaxing forms new Ti–O bonds of 1.90 Å in place of severed ones.", "It moves Ti atoms by up to 1.6 Å, so the values are of a face that has rearranged, and may no longer end as it was cut.", "Another cut of this face gives 1.11 J/m².", "The remaining notes are on the crystal's structure and ground state.", "Learned potentials relaxed some other structures of this formula and put them higher, and DFT didn't calculate them, so one may still be lower."]}, "run_times": {"this_property": ["The learned potential PET-OMat, first guess at the structure, which DFT may not use (52 atoms): 14 s on 4 vCPUs (AMD EPYC).", "The learned potential PET-OMat, screening and relaxations of candidate slabs, 5 runs: from 10 s (at most 128 atoms) to 8.6 min (at most 200 atoms, 3 faces) on 16 vCPUs (AMD EPYC), summing to 20 min.", "r²SCAN relaxation in a fixed cell, 8 runs (cell with vacuum): from 77 s (104 atoms, 4 k-points, 8 steps) to 3.5 min (260 atoms, 2 k-points, 8 steps) on 16 vCPUs (AMD EPYC), summing to 16 min.", "r²SCAN single point, 12 runs (cell with vacuum): from 31 s (104 atoms, 4 k-points) to 5.5 min (260 atoms, 6 k-points) on 16 vCPUs, summing to 25 min.", "r²SCAN single point, 3 runs (52 atoms): from 16 s (3×3×3 k-mesh) to 73 s (42 k-points) on 4 vCPUs (AMD EPYC), summing to 2.0 min.", "r²SCAN single point with band energies, 4 runs (cell with vacuum): from 4.2 min (156 atoms, 6 k-points, bands at 14 k-points) to 11 min (260 atoms, 6 k-points, bands at 10 k-points) on 16 vCPUs (AMD EPYC), summing to 29 min.", "r²SCAN single point with band energies (52 atoms, 3×3×3 k-mesh, bands at 1 k-point): 15 s on 4 vCPUs (AMD EPYC).", "HSE06 single point with band energies (52 atoms, 3×3×3 k-mesh, bands at 1 k-point): 82 s on 32 vCPUs (AMD EPYC).", "HSE06 single point, 4 runs (cell with vacuum): from 28 min (104 atoms, 4 k-points) to 2.1 h (156 atoms, 2 k-points) on 32 vCPUs (AMD EPYC), summing to 4.7 h.", "Together these used 176 vCPU-hours.", "These runs were for 4 cuts of its faces together."]}}